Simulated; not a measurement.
{"series": "Core levels of the products of the adsorption of H2S on α-Al₂O₃(1-102)", "what_changes": "how the surface is ended", "about": "These values are gathered from the members' own records, and the series may have further members that aren't given here. A pair of members is compared in the methods that have both. The methods disagree on it if two put it in opposite orders, each by more than any stated margin, and it's otherwise too close to tell if one is within that margin. Signs are counted likewise. A percentage is null where the mean size is within the margin. Agreement between methods doesn't show that they're right.", "quantities": [{"quantity": "S 2p3/2 binding energy from the clean face's vacuum level, in eV", "methods_and_checks": ["Plane-wave PAW DFT in VASP 6.6.1, as the difference of total energies with and without a core hole, corrected on a surface for the hole's periodic images. Each functional takes the same structure, which r²SCAN+rVV10 in our DFT code relaxed, mostly from a learned potential's proposal. Each element's binding energies are tied to one measured line, so the functionals' agreement on their size shows little, and it's their changes between members that test them. The runs have a frozen core, and on our test molecules r²SCAN's 2p shifts of Al, Si, P and S were on average 6 to 7% larger than all-electron PySCF's, by up to 0.6 eV, and some metals' were off by as large a share or more. A small shift whose initial- and final-state parts nearly cancel can be off by a larger one. A member with unlike atoms of an element gives the sort that its note names. Unless the quantity names an element, that atom can be of another element from one member to the next, as the one that binds comes first. Outside metals each face has its own zero, its vacuum level, so a change of binding energy between faces includes that of their potentials, and spectra wouldn't show it as it stands. Members can differ in their site and coverage, and their own records have the known errors."], "members": [{"member": "bare α-Al₂O₃(1-102)", "note": "2p3/2 of S in SH, bonded to H, and to Al of the surface; its sort is unchecked against measurements", "r²SCAN": 167.04, "HSE06": 167.01, "PBEsol": 167.12}, {"member": "hydroxylated α-Al₂O₃(1-102), with 4.1 terminal OH and 4.1 bridging OH per nm²", "note": "2p3/2 of S in SH, bonded to H, and to Al of the surface; its sort is unchecked against measurements", "r²SCAN": 166.68, "HSE06": 166.68, "PBEsol": 166.71}], "agreement": {"margin": 0.1, "all methods": {"on_each_member's_sign": {"agree": 2, "disagree": 0}, "on_each_pair's_order": {"agree": 1, "disagree": 0}}, "HSE06 against r²SCAN": {"on_each_member's_sign": {"agree": 2, "disagree": 0}, "on_each_pair's_order": {"agree": 1, "disagree": 0}, "mean_difference": -0.015, "mean_absolute_difference_as_percent_of_the_mean_size": 0.0, "mean_absolute_difference_in_changes_between_members_as_percent_of_their_mean_size": 8.3}, "PBEsol against r²SCAN": {"on_each_member's_sign": {"agree": 2, "disagree": 0}, "on_each_pair's_order": {"agree": 1, "disagree": 0}, "mean_difference": 0.055, "mean_absolute_difference_as_percent_of_the_mean_size": 0.0, "mean_absolute_difference_in_changes_between_members_as_percent_of_their_mean_size": 13.9}}}, {"quantity": "shift from free H2S's S bonded to 2 H, in eV", "methods_and_checks": ["Plane-wave PAW DFT in VASP 6.6.1, as the difference of total energies with and without a core hole, corrected on a surface for the hole's periodic images. Each functional takes the same structure, which r²SCAN+rVV10 in our DFT code relaxed, mostly from a learned potential's proposal. Each element's binding energies are tied to one measured line, so the functionals' agreement on their size shows little, and it's their changes between members that test them. The runs have a frozen core, and on our test molecules r²SCAN's 2p shifts of Al, Si, P and S were on average 6 to 7% larger than all-electron PySCF's, by up to 0.6 eV, and some metals' were off by as large a share or more. A small shift whose initial- and final-state parts nearly cancel can be off by a larger one. A member with unlike atoms of an element gives the sort that its note names. Unless the quantity names an element, that atom can be of another element from one member to the next, as the one that binds comes first. Outside metals each face has its own zero, its vacuum level, so a change of binding energy between faces includes that of their potentials, and spectra wouldn't show it as it stands. Members can differ in their site and coverage, and their own records have the known errors."], "members": [{"member": "bare α-Al₂O₃(1-102)", "note": "2p3/2 of S in SH, bonded to H, and to Al of the surface; counted from free H2S's S bonded to 2 H; its sort is unchecked against measurements", "r²SCAN": -3.16, "HSE06": -3.19, "PBEsol": -3.08}, {"member": "hydroxylated α-Al₂O₃(1-102), with 4.1 terminal OH and 4.1 bridging OH per nm²", "note": "2p3/2 of S in SH, bonded to H, and to Al of the surface; counted from free H2S's S bonded to 2 H; its sort is unchecked against measurements", "r²SCAN": -3.52, "HSE06": -3.52, "PBEsol": -3.49}], "agreement": {"margin": 0.1, "all methods": {"on_each_member's_sign": {"agree": 2, "disagree": 0}, "on_each_pair's_order": {"agree": 1, "disagree": 0}}, "HSE06 against r²SCAN": {"on_each_member's_sign": {"agree": 2, "disagree": 0}, "on_each_pair's_order": {"agree": 1, "disagree": 0}, "mean_difference": -0.015, "mean_absolute_difference_as_percent_of_the_mean_size": 0.4, "mean_absolute_difference_in_changes_between_members_as_percent_of_their_mean_size": 8.3}, "PBEsol against r²SCAN": {"on_each_member's_sign": {"agree": 2, "disagree": 0}, "on_each_pair's_order": {"agree": 1, "disagree": 0}, "mean_difference": 0.055, "mean_absolute_difference_as_percent_of_the_mean_size": 1.6, "mean_absolute_difference_in_changes_between_members_as_percent_of_their_mean_size": 13.9}}}, {"quantity": "shift from the substrate's own line, of a surface atom that the species has changed, in eV", "methods_and_checks": ["Plane-wave PAW DFT in VASP 6.6.1, as the difference of total energies with and without a core hole, corrected on a surface for the hole's periodic images. Each functional takes the same structure, which r²SCAN+rVV10 in our DFT code relaxed, mostly from a learned potential's proposal. Each element's binding energies are tied to one measured line, so the functionals' agreement on their size shows little, and it's their changes between members that test them. The runs have a frozen core, and on our test molecules r²SCAN's 2p shifts of Al, Si, P and S were on average 6 to 7% larger than all-electron PySCF's, by up to 0.6 eV, and some metals' were off by as large a share or more. A small shift whose initial- and final-state parts nearly cancel can be off by a larger one. A member with unlike atoms of an element gives the sort that its note names. Unless the quantity names an element, that atom can be of another element from one member to the next, as the one that binds comes first. Outside metals each face has its own zero, its vacuum level, so a change of binding energy between faces includes that of their potentials, and spectra wouldn't show it as it stands. Members can differ in their site and coverage, and their own records have the known errors."], "members": [{"member": "bare α-Al₂O₃(1-102)", "note": "2p3/2 of surface Al bonded to 5 O, and to S of the species; its sort is unchecked against measurements", "r²SCAN": -0.18, "HSE06": -0.13, "PBEsol": -0.15}, {"member": "hydroxylated α-Al₂O₃(1-102), with 4.1 terminal OH and 4.1 bridging OH per nm²", "note": "2p3/2 of surface Al bonded to 5 O, and to S of the species; its sort is unchecked against measurements", "r²SCAN": 0.21, "HSE06": 0.23, "PBEsol": 0.21}], "agreement": {"margin": 0.1, "all methods": {"on_each_member's_sign": {"agree": 2, "disagree": 0}, "on_each_pair's_order": {"agree": 1, "disagree": 0}}, "HSE06 against r²SCAN": {"on_each_member's_sign": {"agree": 2, "disagree": 0}, "on_each_pair's_order": {"agree": 1, "disagree": 0}, "mean_difference": 0.035, "mean_absolute_difference_as_percent_of_the_mean_size": 17.9, "mean_absolute_difference_in_changes_between_members_as_percent_of_their_mean_size": 7.7}, "PBEsol against r²SCAN": {"on_each_member's_sign": {"agree": 2, "disagree": 0}, "on_each_pair's_order": {"agree": 1, "disagree": 0}, "mean_difference": 0.015, "mean_absolute_difference_as_percent_of_the_mean_size": 7.7, "mean_absolute_difference_in_changes_between_members_as_percent_of_their_mean_size": 7.7}}}]}